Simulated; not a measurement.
{"formula": "PaS2I", "space_group": "Pmmn", "property": "one free layer's structure and bands, and the energy to peel it off the crystal", "method": {"name": "r²SCAN+rVV10, with HSE06 for the gap that is marked so", "program": "dft", "known_error": "In our tests its exfoliation energies lay within the wide scatter of measurements for three crystals and 35% under the one measurement for a fourth, the gaps of 11 monolayers were on average a fifth narrower than tunnelling spectra give on a substrate (which itself narrows them), and the ionisation energies of three dichalcogenides were within 0.15 eV of the usual values on a substrate, so that with the narrow gaps their affinities came out 0.4 to 0.6 eV too large, while wide-gap BN's ionisation energy was 1.5 eV too small. Those tests were all without HSE06."}, "notes": ["X lies along the layer's a, and Y along its b.", "The layer's other figures leave out spin–orbit coupling.", "The shortest contact between the crystal's layers is S–I.", "The layer was relaxed with about 14 Å of vacuum between its images, keeping its symmetry, and wasn't tested for distortions or unstable vibrations. Its cell is converged to about 0.3% by its stress, with any steps made between relaxations in fixed cells.", "The space group and the ground state are the bulk crystal's, as are the sizes of the errors in the later notes, though their warnings about the method hold for the layer too.", "The remaining notes are on the crystal's structure and ground state.", "Few compounds of Pa have been made, so a missing competing phase is likelier than usual.", "The ground state's two gaps alone don't show whether spin–orbit coupling has inverted the bands.", "With spin–orbit coupling a gap in r²SCAN+rVV10 is usually too narrow, unless the bands are inverted, so it needn't be nearer the real one than the gap without."], "caution": "Some of these results are doubtful; see the notes after them.", "values": {"exfoliation_energy_meV_per_Å2": 18.7, "exfoliation_energy_meV_per_atom": 65, "layer_band_gap_eV": 1.32, "layer_gap_is_direct": null, "layer_least_direct_gap_eV": 1.37, "layer_least_direct_gap_at": "Γ", "layer_band_gap_hse06_eV": 2.02, "layer_band_gap_with_spin_orbit_eV": 1.05, "layer_ionisation_energy_eV": 6.79, "layer_electron_affinity_eV": 5.47, "layer_magnetic_order": "none", "layer_thickness_between_outermost_nuclei_Å": 7.7, "layer_strain_when_freed_percent": {"least": -0.8, "greatest": 0.2}, "layer_spacing_in_the_crystal_Å": 8.53, "shortest_contact_between_layers_Å": 3.83}, "structure": {"free_layer": {"layer_group_in_its_standard_setting": "pmmn", "cell": {"a": 4.209, "b": 6.601, "gamma": 90.0}, "columns": ["element", "x", "y", "height_Å"], "atoms": [["Pa", 0.75, 0.25, -0.936], ["Pa", 0.25, 0.75, 0.936], ["S", 0.25, 0.5015, -1.259], ["S", 0.25, 0.9985, -1.259], ["S", 0.75, 0.0015, 1.259], ["S", 0.75, 0.4985, 1.259], ["I", 0.75, 0.25, -3.85], ["I", 0.25, 0.75, 3.85]], "relaxed_in": "r²SCAN+rVV10"}, "bulk_crystal": {"origin_choice": 2, "cell": {"a": 4.202, "b": 6.655, "c": 8.534}, "sites": [["Pa", "2a", 0.25, 0.25, 0.1068], ["S", "4e", 0.25, 0.4993, 0.852], ["I", "2a", 0.25, 0.25, 0.4481]], "relaxed_in": "r²SCAN+rVV10", "starting_structure": "a calculated one from the Alexandria database"}}, "ground_state": {"method": "r²SCAN+rVV10", "program": "dft", "energy_above_hull_meV_per_atom": 0, "magnetic_order": "none"}, "notes_on_the_results": {"notes": ["The layer's gap comes out indirect, with its valence top at Γ and its conduction bottom at a point 0.9 of the way from Γ to X, but by under 0.1 eV, too little for the method to settle.", "In HSE06, by the DFT code, at the same positions and without spin–orbit coupling, the layer's gap is 2.02 eV, indirect by 0.17 eV. The crystal's gap in HSE06 is 1.55 eV.", "In the DFT code's r²SCAN+rVV10, the layer's gap is 1.05 eV with spin–orbit coupling and 1.32 eV without.", "The remaining notes are on the crystal's structure and ground state.", "The crystal's relaxation moved far from the starting structure.", "At its size, the gap in r²SCAN+rVV10 is typically 20 to 40% too narrow, by our tests, and can be under half the real one."]}, "run_times": {"this_property": ["r²SCAN+rVV10 single point, 6 runs (8 atoms): from 13 s (15 k-points, cell with vacuum) to 25 s (200 k-points) on 4 vCPUs, summing to 1.9 min.", "r²SCAN+rVV10 relaxation in a fixed cell, 4 runs (8 atoms, 40 k-points, cell with vacuum): from 10 s (4 steps) to 20 s (5 steps) on 16 vCPUs, summing to 52 s.", "r²SCAN+rVV10 single point with band energies, 2 runs (8 atoms, bands at 48 k-points): 12 s (18 k-points) and 13 s (24 k-points, cell with vacuum) on 16 vCPUs (AMD EPYC).", "r²SCAN+rVV10 single point with band energies, 2 runs (8 atoms, bands at 23 k-points): 23 s (18 k-points) and 28 s (24 k-points, cell with vacuum) on 4 vCPUs (AMD EPYC).", "HSE06 single point with band energies (8 atoms, 30 k-points, bands at 3 k-points): 2.2 min on 32 vCPUs (AMD EPYC).", "HSE06 single point with band energies (8 atoms, 72 k-points, bands at 4 k-points): 1.9 min on 16 vCPUs (AMD EPYC).", "r²SCAN+rVV10+SOC single point with band energies, 2 runs (8 atoms, 15 k-points, cell with vacuum): 13 s (with a search for the band edges over many further k-points) and 24 s (bands at 12 k-points) on 16 vCPUs.", "Together these used 2.4 vCPU-hours."]}}